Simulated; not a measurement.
{"formula": "NbRuPtCu", "space_group": "Pmmm", "property": "plasma frequency and Fermi velocity", "method": {"name": "r²SCAN", "program": "The DFT code and BoltzTraP2 26.3.1", "known_error": "In our tests on 28 metals, its plasma frequencies missed the measured ones by 13% in the median and were mostly too high, most of all in the magnets Fe and FeSn, at 1.7 and 2.6 times the measured."}, "notes": ["BoltzTraP2 interpolated the bands from 1368 irreducible k-points. The sums over the Fermi surface are at 300 K, without spin–orbit coupling. The plasma frequency is Drude's, unscreened. All electrons are taken to have one mean free path λ, which isn't calculated. Correlations that make electrons heavier are left out."], "structure": {"cell": {"a": 3.608, "b": 3.836, "c": 4.158}, "sites": [["Nb", "1a", 0, 0, 0], ["Ru", "1f", 0.5, 0.5, 0], ["Pt", "1d", 0.5, 0, 0.5], ["Cu", "1g", 0, 0.5, 0.5]], "relaxed_in": "r²SCAN", "starting_structure": "a calculated one from the Alexandria database"}, "values": {"plasma_frequency_eV": 3.73, "rms_fermi_velocity_1e5_m_per_s": 5.99, "resistivity_times_mean_free_path_1e-16_ohm_m2": 22.9, "lowest_plasma_frequency_eV": 3.44, "highest_plasma_frequency_eV": 4.13, "resistivity_times_mean_free_path_along_best_axis_1e-16_ohm_m2": 20.0, "resistivity_times_mean_free_path_along_worst_axis_1e-16_ohm_m2": 26.2}, "ground_state": {"method": "r²SCAN", "program": "dft", "energy_above_hull_meV_per_atom": 60, "magnetic_order": "none"}, "notes_on_the_results": {"notes": ["The plasma frequency is 4.13 eV along c, 3.61 along b and 3.44 along a, with a root mean square of 3.73. On their own k-mesh, these sums have 0.21 states per eV and atom at the Fermi level.", "The resistivity times λ is 20.0 × 10⁻¹⁶ Ω m² along c, 23.2 along b and 26.2 along a, with a harmonic mean of 22.9."]}, "run_times": {"this_property": ["r²SCAN single point with band energies, 4 runs (4 atoms, 784 k-points): from 10 s (bands at 220 k-points) to 15 s (bands at 320 k-points) on 4 vCPUs (AMD EPYC), summing to 54 s.", "r²SCAN single point with band energies (4 atoms, 784 k-points, bands at 1,368 k-points): 8 s on 16 vCPUs (AMD EPYC).", "BoltzTraP2, band interpolation and Boltzmann transport, 3 runs (4 atoms, 5 bands): from 10 s (220 irreducible k-points) to 15 s (1,368 irreducible k-points) on 4 vCPUs (Intel Xeon), summing to 36 s.", "Together these used 8.1 vCPU-minutes."]}}